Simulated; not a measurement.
{"step": "Si–H + H on an anion → bare Si + H₂, in a cell of charge +1", "site": "a dangling bond on Si, backed by two Si and one O", "place": "0.7 Å into the Si from interface 1, the upper (001) face of Si under HfSiO₄", "stack": "HfSiO₄ on Si(001)", "series": ["H that takes the H off one passivated site (at H108, a dangling bond on Si, backed by two Si and one O) in a stack of HfSiO₄ on Si(001), by that H", "the step X–H + H on an anion → bare X + H₂, in a cell of charge +1 (X is the site's own atom), at the dangling bonds in a stack of HfSiO₄ on Si(001)"], "model": "The clean cell has 234 atoms and is 10.9 × 10.9 Å in the plane. It repeats 17 Å of Si and 16 Å of amorphous HfSiO₄, with no vacuum. The cell is a periodic stack of 17 Å of Si(001), at its own r²SCAN lattice in the plane, and 16 Å of amorphous HfSiO₄, of about 5.5 g/cm³. The channel's two faces have 24 Si–O and 4 Si–H bonds, and 2 Si–Si between their own atoms. The film has just enough oxygen to close every shell. The learned potentials NEP89 and PET-MAD melted the film and cooled it over about 160 ps, with restraints that kept the faces' chosen bonds, the layers and a small dipole, and kept it from crystallising. It was chosen from several such quenches for a clean gap and a weak field in the channel, in r²SCAN. r²SCAN made and undid 24 defects in it, to let it settle, and relaxed its atoms and its period. A real interface has many local structures, and this is only one model.", "method": "Plane-wave PAW DFT in our DFT code, with waves that fade out about a cutoff of 510 eV and end at 561, the one k-point (¼, ¼, ¼) and 0.01 eV of Gaussian smearing. A model of springs sketched routes for this step, with its possible partners and the sides from which they meet. A learned potential followed those, and proposed 4 routes. The meta-GGA r²SCAN took a single point at each one's top, and relaxed the ends of each, with all atoms free in a fixed lattice. It ran a climbing-image nudged elastic band of five inner images on 3 of them, and the one with about the lowest top is given, with a preference for the named bonds and for low ends. The screened hybrid HSE06 then relaxed that route's ends and band again. The values in the double range-separated hybrid HISS are single points on HSE06's structures. A charge's periodic images are removed by this study's own solution of Komsa and Pasquarello's model for layered dielectrics. A band edge is the bulk's in the same functional, lined up by the potential in its layer. Every functional's start, top and end were solved with a search for lower electronic states. This is one step at one site of one model, and another mechanism can be lower. The energies have no vibrations, tunnelling or temperature.", "known_errors": "Against 10 measured activation energies of H₂'s reaction with dangling bonds and of the H's loss, with zero-point terms, HSE06 was 0.35 eV off on average (16% of their size). That missed our marks, but beat predicting no change between like cases. The others' mean misses were: HISS 0.36 eV (17%), r²SCAN 0.39 eV (18%). At the Si and Ge of a channel, its barriers counted from H₂ in the gas were on average 0.33 eV too low (21%), and its energies to free an H atom 0.48 eV too high (18%). Some of the measured barriers count from H₂ dissolved in the oxide, which could move that first error by 0.1 eV (6%) either way. Those are all in Si, SiGe, SiC or SiO₂, and no other material's, passivant's or step's energy was checked. In 162 cases drawn at random, a wider search from another seed found a top over 0.1 eV lower in r²SCAN for 11, by up to 1.05 eV (65% of its barrier). In 124 cases, VASP's r²SCAN barrier on the same structures differed by 0.01 eV on average (0.9%). A site alone was relaxed once from the clean stack's structure, with no search for lower forms. ", "notes": ["In r²SCAN another route's start, with the reactants placed otherwise, lies 0.85 eV under this one's, so the barrier from there is that much higher."], "conventions": "The reaction energy is the end's less the start's. Each is this route's own local minimum, with the reactants or the products side by side, and their lowest form can lie well under it. Atoms keep their numbers in the clean stack, but for added ones and the site's own H, which follow those, and z runs across the layers. Each near atom is given in one periodic image, so a bond may cross the cell's edge. An IAO charge is an atom's charge in our DFT code's intrinsic atomic orbitals. This thin cell's gap is wider than the bulk's, so it can hold a carrier on atoms that it would leave in a thick layer.", "bonds_in_HSE06": {"broken": ["Si97–H235", "O223–H236"], "formed": ["Hf172–O223", "H235–H236"]}, "barrier_eV": {"HSE06": 0.65, "HISS": 0.71, "r²SCAN": 0.55}, "reverse_barrier_eV": {"HSE06": 0.1, "HISS": 0.11, "r²SCAN": 0.13}, "reaction_energy_eV": {"HSE06": 0.55, "HISS": 0.6, "r²SCAN": 0.42}, "eV over the neutral dangling bond alone, H₂ in the gas and a hole at the valence edge of Si": {"start": {"HSE06": -0.84, "HISS": -1.06, "r²SCAN": -0.45}, "top": {"HSE06": -0.19, "HISS": -0.35, "r²SCAN": 0.1}, "end": {"HSE06": -0.29, "HISS": -0.46, "r²SCAN": -0.03}}, "agreement_of_the_functionals": {"spread_of_the_barrier": "0.16 eV, or 25% of HSE06's barrier", "all_give_the_reaction_energy_one_sign": true}, "paths": {"HSE06": {"distance_along_it_angstrom": [0.0, 0.44, 0.94, 1.46, 2.16, 2.52, 3.02], "uncorrected_energy_eV": [0.0, 0.2, 0.64, 0.63, 0.61, 0.58, 0.57], "lengths_angstrom": {"Si97–H235": [1.51, 1.55, 1.78, 2.02, 2.32, 2.41, 2.62], "Hf172–O223": [2.98, 2.95, 2.76, 2.61, 2.57, 2.55, 2.54], "O223–H236": [1.0, 1.07, 1.66, 2.01, 2.38, 2.63, 2.86], "H235–H236": [1.38, 1.17, 0.82, 0.77, 0.75, 0.75, 0.75]}}, "r²SCAN": {"distance_along_it_angstrom": [0.0, 0.47, 0.99, 1.55, 2.05, 2.63, 3.14], "uncorrected_energy_eV": [0.0, 0.27, 0.55, 0.54, 0.51, 0.46, 0.44], "lengths_angstrom": {"Si97–H235": [1.52, 1.58, 1.82, 2.1, 2.31, 2.5, 2.78], "Hf172–O223": [2.94, 2.88, 2.67, 2.57, 2.54, 2.53, 2.53], "O223–H236": [1.01, 1.16, 1.73, 2.08, 2.36, 2.75, 2.88], "H235–H236": [1.35, 1.08, 0.8, 0.76, 0.75, 0.75, 0.75]}}}, "hydrogen's_vibrations_in_r²SCAN": {"moving_atoms_with_all_others_held": ["H235", "H236"], "harmonic_modes_per_cm": {"start": [609, 781, 1030, 1191, 1999, 2868], "top": [290, 349, 735, 844, 1089, 3398], "end": [178, 271, 342, 385, 398, 4304]}, "note": "The top's unstable mode needs atoms that are held here, so it isn't among these, and the top's zero-point term keeps a mode too many.", "zero_point_energy_to_add_eV": {"barrier": {"H": -0.11, "D": -0.078}, "reverse_barrier": {"H": 0.051, "D": 0.036}, "reaction_energy": {"H": -0.161, "D": -0.114}}}, "rates": {"about": "Estimates as (kT/h) exp(−barrier/kT), with any zero-point term above, and with no entropy or tunnelling. They are for atoms that already lie as at that end, so the supply of a reactant isn't in them. A barrier under 0.15 eV has none, nor has a path with no top between its ends, or an end that is held or that lies over a dip. The isotope ratio is from the harmonic partition functions of the modes above. An error of 0.1 eV is a factor of 18 at 125 °C, and of 6 at 400 °C.", "forward at 125 °C": {"log10_per_second": {"HSE06": 6.1, "HISS": 5.3, "r²SCAN": 7.3}, "spread_in_decades": 2.0, "rate_over_that_with_D_for_every_moving_H": 1.8}, "forward at 400 °C": {"log10_per_second": {"HSE06": 9.1, "HISS": 8.7, "r²SCAN": 9.9}, "spread_in_decades": 1.2, "rate_over_that_with_D_for_every_moving_H": 1.3}, "reverse at 125 °C": {"log10_per_second": {"HSE06": 11.0, "HISS": 10.9, "r²SCAN": 10.6}, "spread_in_decades": 0.4, "rate_over_that_with_D_for_every_moving_H": 1.0}, "reverse at 400 °C": {"log10_per_second": {"HSE06": 12.0, "HISS": 11.9, "r²SCAN": 11.8}, "spread_in_decades": 0.2, "rate_over_that_with_D_for_every_moving_H": 1.1}}, "electrons_in_HSE06": {"gap of Si, eV": 1.13, "start": {"iao_charges": {"H235": -0.16, "H236": 0.37, "Si97": 0.66, "O223": -0.79}}, "top": {"iao_charges": {"H235": -0.02, "H236": 0.17, "Si97": 0.8, "O223": -0.9}}, "end": {"iao_charges": {"H235": 0.0, "H236": 0.02, "Si97": 0.83, "O223": -0.91}, "localised orbitals over the valence edge of Si": [{"eV": 1.01, "spin": "both", "filling": 0.0, "largest_shares": {"Si97": 0.28, "Si82": 0.05, "Si91": 0.05, "Si76": 0.04}}]}}, "ends_in_HSE06": {"start": [{"atom": "H235", "bonds_angstrom": {"Si97": 1.513}}, {"atom": "H236", "bonds_angstrom": {"O223": 0.995}}, {"atom": "Si97", "bonds_angstrom": {"H235": 1.513, "O107": 1.666, "Si94": 2.304, "Si91": 2.305}, "bond_angles_degrees": [104.7, 106.2, 107.6, 109.0, 110.5, 118.0]}, {"atom": "O223", "bonds_angstrom": {"H236": 0.995, "Si138": 1.708, "Hf214": 2.307}, "bond_angles_degrees": [102.8, 107.6, 129.0]}], "end": [{"atom": "H235", "bonds_angstrom": {"H236": 0.751}}, {"atom": "H236", "bonds_angstrom": {"H235": 0.751}}, {"atom": "Si97", "bonds_angstrom": {"O107": 1.604, "Si94": 2.272, "Si91": 2.272}, "bond_angles_degrees": [111.9, 112.0, 130.1]}, {"atom": "O223", "bonds_angstrom": {"Si138": 1.645, "Hf214": 2.165, "Hf172": 2.542}, "bond_angles_degrees": [100.1, 120.9, 122.4]}]}, "near_atoms_in_HSE06_angstrom": {"start": {"H236": [0.17, 0.15, 0.6], "H235": [-0.14, -0.35, -0.65], "O223": [0.23, 0.38, 1.56], "Si97": [0.63, 0.4, -1.72], "O107": [1.62, 1.44, -0.87], "Si138": [0.48, -1.07, 2.43], "O170": [-0.24, -2.28, 1.62], "O113": [-1.93, 2.22, -0.08], "Hf214": [-1.45, 1.95, 1.81], "O192": [1.99, -1.56, 2.23], "O154": [-2.76, 0.61, 2.13], "Si94": [-0.89, 1.63, -2.94], "Si91": [1.89, -1.18, -2.83], "O111": [2.74, -2.47, 0.1], "Hf172": [2.37, 2.43, 1.88], "O143": [0.07, -0.82, 3.93], "O227": [0.57, 3.36, 2.02], "Si98": [2.72, 2.62, -1.32], "O115": [-2.54, -3.21, 0.32], "O190": [2.09, 1.14, 3.65], "O142": [-0.85, 1.79, 3.91], "Si104": [-2.85, -3.19, -1.29], "Si95": [-3.67, -1.23, -2.48], "Si81": [0.48, 2.93, -4.29], "Hf198": [0.54, 0.58, 5.17], "Si82": [3.17, 0.22, -4.2]}, "top, those over 0.1 Å from the start": {"H236": [0.0, 0.0, 0.0], "H235": [-0.28, -0.37, -0.67], "O223": [0.31, 0.51, 1.55], "Si97": [0.69, 0.48, -1.9], "O107": [1.63, 1.45, -1.0], "Si138": [0.47, -0.93, 2.34], "Hf214": [-1.36, 1.89, 1.81]}, "end, those over 0.1 Å from the start": {"H236": [-1.02, -0.91, -0.36], "H235": [-1.34, -0.3, -0.67], "O223": [0.42, 0.6, 1.6], "Si97": [0.73, 0.51, -2.05], "O107": [1.65, 1.44, -1.11], "Si138": [0.5, -0.87, 2.32], "O170": [-0.24, -2.15, 1.58], "Hf214": [-1.32, 1.89, 1.79], "O154": [-2.66, 0.57, 2.13], "Si94": [-0.98, 1.67, -2.98], "Si91": [1.87, -1.3, -2.82], "Hf172": [2.27, 2.31, 1.91]}}, "other_routes_in_r²SCAN": ["Its top lies 0.00 eV over the given one's.", "Its top lies 0.09 eV over the given one's."], "run_times": ["r²SCAN relaxation in our DFT code (234 atoms): 97 s on 16 vCPUs (AMD EPYC).", "r²SCAN single point with a search for lower states in our DFT code, 5 runs (233 to 235 atoms): 191 to 639 s each on 16 vCPUs (AMD EPYC, AMD EPYC 9755, Intel Xeon, Intel Xeon 6975P-C).", "sketches of the reaction's routes from a model of springs: 6 s on 2 vCPUs (AMD EPYC).", "searches for saddles and their ends with a learned potential, and not DFT (235 atoms): 64 s on one shared H100.", "r²SCAN single point in our DFT code, 4 runs (235 atoms): 104 to 121 s each on 16 vCPUs (AMD EPYC 9755, Intel Xeon 6975P-C).", "r²SCAN relaxation of a reaction's end in our DFT code, 9 runs (233 to 235 atoms): 84 to 291 s each on 16 vCPUs (AMD EPYC, AMD EPYC 9755, Intel Xeon).", "r²SCAN elastic band in our DFT code, 3 runs (235 atoms): 1,137 to 3,007 s each on 16 vCPUs (AMD EPYC, AMD EPYC 9755, Intel Xeon).", "HSE06 relaxation in our DFT code (234 atoms): 419 s on 16 vCPUs (AMD EPYC).", "HSE06 single point with a search for lower states in our DFT code (234 atoms): 46 s on one H200.", "HSE06 relaxation of a reaction's end in our DFT code, 3 runs (233 to 235 atoms): 1,172 to 2,540 s each on 16 vCPUs (AMD EPYC 9755, Intel Xeon, Intel Xeon Platinum 8488C).", "HSE06 elastic band in our DFT code (235 atoms): 4,102 s on 32 vCPUs (Intel Xeon).", "HSE06 single point with a search for lower states in our DFT code, 4 runs (233 to 235 atoms): 889 to 1,849 s each on 32 vCPUs (AMD EPYC, AMD EPYC 9755, Intel Xeon).", "HISS single point with a search for lower states in our DFT code, 4 runs (233 to 235 atoms): 929 to 2,624 s each on 32 vCPUs (AMD EPYC, AMD EPYC 9755, Intel Xeon).", "HISS single point with a search for lower states in our DFT code (234 atoms): 94 s on one H100.", "r²SCAN displacements of hydrogen in our DFT code, 3 runs (235 atoms): 344 to 967 s each on 16 vCPUs (AMD EPYC 9R45, Intel Xeon)."]}